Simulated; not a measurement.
{"series": "The 180° wall on (100), in PbTiO₃, a bulk crystal with a and b held at SrTiO₃'s measured lattice constant (doi:10.1007/s002690000103) and c relaxed, as in an epitaxial film, with a defect at (0.5, 0.5, 0) of the non-polar parent's cell, in a supercell of 180 sites", "what_changes": "the defect", "about": "These values are gathered from the members' own records, and the series may have further members that aren't given here. A pair of members is compared in the methods that have both. The methods disagree on it if two put it in opposite orders, each by more than any stated margin, and it's otherwise too close to tell if one is within that margin. Signs are counted likewise. A percentage is null where the mean size is within the margin. Agreement between methods doesn't show that they're right.", "quantities": [{"quantity": "the defect's binding energy to the wall, in eV", "methods_and_checks": ["Plane-wave PAW DFT at 0 K in the DFT code. The structures are r²SCAN+rVV10's, and the other methods are single points on those. No measured binding energy was found. In cells of 1.5 to 2.25 times the area, those of 54 cases in wurtzites changed on average by 7% of their mean size (one more took another form), three in PbTiO₃ by 27% and nine in HfO₂ by 23%."], "members": [{"member": "F in place of O, with a charge of +1", "r²SCAN+rVV10": 0.153, "r²SCAN": 0.156, "PBEsol": 0.131, "LDA": 0.147, "HSE06": 0.174}, {"member": "N in place of O, with a charge of −1", "r²SCAN+rVV10": 0.15, "r²SCAN": 0.152, "PBEsol": 0.148, "LDA": 0.162, "HSE06": 0.159}, {"member": "a proton bound to O, with a charge of +1", "r²SCAN+rVV10": 0.163, "r²SCAN": 0.167, "PBEsol": 0.142, "LDA": 0.165, "HSE06": 0.185}, {"member": "a vacancy of O, with a charge of +2", "note": "Deep in A the defect shifted 1 of the rows beside it by over a third of a reversal. Deep in B the defect shifted 1 of the rows beside it by over a third of a reversal. ", "r²SCAN+rVV10": 0.246, "r²SCAN": 0.252, "PBEsol": 0.222, "LDA": 0.252, "HSE06": 0.282}], "agreement": {"margin": 0.02, "all methods": {"on_each_member's_sign": {"agree": 4, "disagree": 0}, "on_each_pair's_order": {"agree": 3, "disagree": 0, "too_close_to_tell": 3}}, "r²SCAN against r²SCAN+rVV10": {"on_each_member's_sign": {"agree": 4, "disagree": 0}, "on_each_pair's_order": {"agree": 3, "disagree": 0, "too_close_to_tell": 3}, "mean_difference": 0.00375, "mean_absolute_difference_as_percent_of_the_mean_size": 2.1, "mean_absolute_difference_in_changes_between_members_as_percent_of_their_mean_size": 4.4}, "PBEsol against r²SCAN+rVV10": {"on_each_member's_sign": {"agree": 4, "disagree": 0}, "on_each_pair's_order": {"agree": 3, "disagree": 0, "too_close_to_tell": 3}, "mean_difference": -0.0173, "mean_absolute_difference_as_percent_of_the_mean_size": 9.7, "mean_absolute_difference_in_changes_between_members_as_percent_of_their_mean_size": 22.5}, "LDA against r²SCAN+rVV10": {"on_each_member's_sign": {"agree": 4, "disagree": 0}, "on_each_pair's_order": {"agree": 3, "disagree": 0, "too_close_to_tell": 3}, "mean_difference": 0.0035, "mean_absolute_difference_as_percent_of_the_mean_size": 3.7, "mean_absolute_difference_in_changes_between_members_as_percent_of_their_mean_size": 19.5}, "HSE06 against r²SCAN+rVV10": {"on_each_member's_sign": {"agree": 4, "disagree": 0}, "on_each_pair's_order": {"agree": 3, "disagree": 0, "too_close_to_tell": 3}, "mean_difference": 0.022, "mean_absolute_difference_as_percent_of_the_mean_size": 12.4, "mean_absolute_difference_in_changes_between_members_as_percent_of_their_mean_size": 27.5}}}, {"quantity": "the barrier of the step through the defect, as the mean of its two directions, less the clean wall's, in eV", "methods_and_checks": ["Plane-wave PAW DFT at 0 K in the DFT code. The structures are r²SCAN+rVV10's, and the other methods are single points on those. These barriers are for a periodic cell, and none has been checked against a measurement. In AlN eight defects' effects on one changed by 100% of their mean size, on average, in a cell of twice the area. The wall was held flat, so that all the rows of atoms in one plane reverse together. A wall that moves row by row meets lower barriers."], "members": [{"member": "F in place of O, with a charge of +1", "r²SCAN+rVV10": -0.17, "r²SCAN": -0.176, "PBEsol": -0.168, "LDA": -0.18, "HSE06": -0.202}, {"member": "N in place of O, with a charge of −1", "r²SCAN+rVV10": -0.091, "r²SCAN": -0.093, "PBEsol": -0.102, "LDA": -0.114, "HSE06": -0.083}, {"member": "a proton bound to O, with a charge of +1", "note": "Band 1 didn't fully converge, and the largest force at its top is 0.03 eV/Å. Band 1 may rise 0.01 eV (8% of its height) higher between two of its images.", "r²SCAN+rVV10": -0.164, "r²SCAN": -0.17, "PBEsol": -0.162, "LDA": -0.181, "HSE06": -0.195}, {"member": "a vacancy of O, with a charge of +2", "note": "Deep in A the defect shifted 1 of the rows beside it by over a third of a reversal. Deep in B the defect shifted 1 of the rows beside it by over a third of a reversal. ", "r²SCAN+rVV10": -0.142, "r²SCAN": -0.147, "PBEsol": -0.144, "LDA": -0.151, "HSE06": -0.165}], "agreement": {"margin": 0.02, "all methods": {"on_each_member's_sign": {"agree": 4, "disagree": 0}, "on_each_pair's_order": {"agree": 4, "disagree": 0, "too_close_to_tell": 2}}, "r²SCAN against r²SCAN+rVV10": {"on_each_member's_sign": {"agree": 4, "disagree": 0}, "on_each_pair's_order": {"agree": 5, "disagree": 0, "too_close_to_tell": 1}, "mean_difference": -0.00475, "mean_absolute_difference_as_percent_of_the_mean_size": 3.4, "mean_absolute_difference_in_changes_between_members_as_percent_of_their_mean_size": 5.0}, "PBEsol against r²SCAN+rVV10": {"on_each_member's_sign": {"agree": 4, "disagree": 0}, "on_each_pair's_order": {"agree": 4, "disagree": 0, "too_close_to_tell": 2}, "mean_difference": -0.00225, "mean_absolute_difference_as_percent_of_the_mean_size": 3.0, "mean_absolute_difference_in_changes_between_members_as_percent_of_their_mean_size": 16.6}, "LDA against r²SCAN+rVV10": {"on_each_member's_sign": {"agree": 4, "disagree": 0}, "on_each_pair's_order": {"agree": 5, "disagree": 0, "too_close_to_tell": 1}, "mean_difference": -0.0147, "mean_absolute_difference_as_percent_of_the_mean_size": 10.4, "mean_absolute_difference_in_changes_between_members_as_percent_of_their_mean_size": 18.9}, "HSE06 against r²SCAN+rVV10": {"on_each_member's_sign": {"agree": 4, "disagree": 0}, "on_each_pair's_order": {"agree": 5, "disagree": 0, "too_close_to_tell": 1}, "mean_difference": -0.0195, "mean_absolute_difference_as_percent_of_the_mean_size": 16.6, "mean_absolute_difference_in_changes_between_members_as_percent_of_their_mean_size": 49.4}}}, {"quantity": "the highest climb to pass the defect, in the harder direction, less the clean wall's barrier, in eV", "methods_and_checks": ["Plane-wave PAW DFT at 0 K in the DFT code. The structures are r²SCAN+rVV10's, and the other methods are single points on those. These barriers are for a periodic cell, and none has been checked against a measurement. In AlN eight defects' effects on one changed by 100% of their mean size, on average, in a cell of twice the area. The wall was held flat, so that all the rows of atoms in one plane reverse together. A wall that moves row by row meets lower barriers."], "members": [{"member": "F in place of O, with a charge of +1", "r²SCAN+rVV10": 0.153, "r²SCAN": 0.156, "PBEsol": 0.132, "LDA": 0.147, "HSE06": 0.174}, {"member": "N in place of O, with a charge of −1", "r²SCAN+rVV10": 0.151, "r²SCAN": 0.153, "PBEsol": 0.148, "LDA": 0.164, "HSE06": 0.161}, {"member": "a proton bound to O, with a charge of +1", "note": "Band 1 didn't fully converge, and the largest force at its top is 0.03 eV/Å. Band 1 may rise 0.01 eV (8% of its height) higher between two of its images.", "r²SCAN+rVV10": 0.164, "r²SCAN": 0.168, "PBEsol": 0.143, "LDA": 0.167, "HSE06": 0.187}, {"member": "a vacancy of O, with a charge of +2", "note": "Deep in A the defect shifted 1 of the rows beside it by over a third of a reversal. Deep in B the defect shifted 1 of the rows beside it by over a third of a reversal. ", "r²SCAN+rVV10": 0.248, "r²SCAN": 0.254, "PBEsol": 0.223, "LDA": 0.253, "HSE06": 0.285}], "agreement": {"margin": 0.02, "all methods": {"on_each_member's_sign": {"agree": 4, "disagree": 0}, "on_each_pair's_order": {"agree": 3, "disagree": 0, "too_close_to_tell": 3}}, "r²SCAN against r²SCAN+rVV10": {"on_each_member's_sign": {"agree": 4, "disagree": 0}, "on_each_pair's_order": {"agree": 3, "disagree": 0, "too_close_to_tell": 3}, "mean_difference": 0.00375, "mean_absolute_difference_as_percent_of_the_mean_size": 2.1, "mean_absolute_difference_in_changes_between_members_as_percent_of_their_mean_size": 4.3}, "PBEsol against r²SCAN+rVV10": {"on_each_member's_sign": {"agree": 4, "disagree": 0}, "on_each_pair's_order": {"agree": 3, "disagree": 0, "too_close_to_tell": 3}, "mean_difference": -0.0175, "mean_absolute_difference_as_percent_of_the_mean_size": 9.8, "mean_absolute_difference_in_changes_between_members_as_percent_of_their_mean_size": 21.9}, "LDA against r²SCAN+rVV10": {"on_each_member's_sign": {"agree": 4, "disagree": 0}, "on_each_pair's_order": {"agree": 3, "disagree": 0, "too_close_to_tell": 3}, "mean_difference": 0.00375, "mean_absolute_difference_as_percent_of_the_mean_size": 3.8, "mean_absolute_difference_in_changes_between_members_as_percent_of_their_mean_size": 19.5}, "HSE06 against r²SCAN+rVV10": {"on_each_member's_sign": {"agree": 4, "disagree": 0}, "on_each_pair's_order": {"agree": 3, "disagree": 0, "too_close_to_tell": 3}, "mean_difference": 0.0227, "mean_absolute_difference_as_percent_of_the_mean_size": 12.7, "mean_absolute_difference_in_changes_between_members_as_percent_of_their_mean_size": 27.5}}}]}